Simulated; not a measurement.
{"formula": "Zn3Al", "space_group": "C2/m", "property": "Bader charges", "method": {"name": "r²SCAN, with Bader's analysis of the density", "program": "our DFT code", "known_error": "In our tests on over 100 crystals, our DFT code's and VASP's mean charges of an element differed by 0.01 e in the median, and by about 0.3 e at most, in perchlorates, where our DFT code's match a calculation with all the electrons."}, "notes": ["A Bader charge is not an oxidation state: in a salt it's usually smaller, and in an alloy it also counts how the atoms share the space.", "Our own script averages the atoms' charges, and gives any maximum of the density on a bond between two like atoms of a non-metal or metalloid to those atoms.", "Electrons between the atoms, as in an electride, count as an atom's unless the density has a maximum there."], "structure": {"cell": {"a": 8.865, "b": 2.882, "c": 4.718, "beta": 98.77}, "sites": [["Zn", "2a", 0, 0, 0], ["Zn", "4i", 0.2497, 0, 0.7516], ["Al", "2d", 0, 0.5, 0.5]], "relaxed_in": "r²SCAN", "starting_structure": "a calculated one from the Alexandria database"}, "values": {"mean_charges_e": {"Zn": -0.23, "Al": 0.7}, "mean_basin_volumes_Å3": {"Zn": 15.6, "Al": 12.7}}, "ground_state": {"method": "r²SCAN", "program": "our DFT code", "energy_above_hull_meV_per_atom": 36, "magnetic_order": "none"}, "run_times": {"this_property": ["Our DFT code, r²SCAN single point with Bader charges (4 atoms, 3,960 k-points): 11 s on 16 vCPUs (AMD EPYC)."]}}